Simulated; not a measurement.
{"formula": "CaMn3V4O12", "space_group": "C2/m", "property": "magnetic ground state among collinear orders", "method": {"name": "r²SCAN+U (U = 1.7 eV on Mn and 1 eV on V)", "program": "dft", "known_error": "On oxides and halides with a U in our tests, it told rightly whether a magnet has a net moment or is an antiferromagnet in 158 of 184, missed measured ordered moments by 0.3 μB on average, and gave an order to 10 of 11 that really have none. Its competing phases and elements may have used one too. Put on one zero, their energies agreed within 0.13 meV per atom in nine of ten, but about one magnetic run in fifty ended in another state."}, "notes": ["The moments are spins alone, and a site's is that within a sphere whose radius is about 0.4 of its atom's shortest bond.", "A label such as Mn2 counts that element's sites, in the structure's order.", "The polarisation is averaged over about 0.1 eV.", "With a U, an order of the d orbitals can distort a crystal far more than it really does."], "caution": "Some of these results are doubtful; see the notes after them.", "values": {"magnetic_order": "ferromagnetic", "kind_of_order_is_decided_in_this_method": false, "net_moment_μB_per_formula_unit": 19.0, "magnetisation_T": 1.09, "site_moments_μB": {"Mn2": 3.64, "Mn3": 3.53, "Mn1": 3.77, "V1": 1.12, "V2": 1.36, "O4": -0.05}, "spin_polarisation_at_fermi_level_percent": 100, "whole_band_gap_of_the_insulating_spin_eV": 3.71, "list_of_orders": [{"order": "parallel spins", "energy_meV_per_magnetic_atom": 0}, {"order": "spins opposed in none of the Mn2–V2 pairs at 3.20 Å, none of the Mn3–V2 pairs at 3.20 Å, half of the Mn2–V1 pairs at 3.21 Å, half of the V1–V2 pairs at 3.68 Å, half at 3.70 Å and none of the V1–V1 pairs at 3.73 Å", "energy_meV_per_magnetic_atom": 21}, {"order": "spins opposed in none of the Mn2–V2 pairs at 3.20 Å, all of the Mn3–V2 pairs at 3.20 Å, none of the Mn2–V1 pairs at 3.21 Å, none of the V1–V2 pairs at 3.68 Å, none at 3.70 Å and none of the V1–V1 pairs at 3.73 Å", "energy_meV_per_magnetic_atom": 29}, {"order": "spins opposed in half of the Mn2–V2 pairs at 3.20 Å, half of the Mn3–V2 pairs at 3.20 Å, half of the Mn2–V1 pairs at 3.21 Å, all of the V1–V2 pairs at 3.68 Å, all at 3.70 Å and all of the V1–V1 pairs at 3.73 Å", "energy_meV_per_magnetic_atom": 77}, {"order": "Mn opposed to V (spins opposed in all of the Mn2–V2 pairs at 3.20 Å, all of the Mn3–V2 pairs at 3.20 Å, all of the Mn2–V1 pairs at 3.21 Å, none of the V1–V2 pairs at 3.68 Å, none at 3.70 Å and none of the V1–V1 pairs at 3.73 Å)", "energy_meV_per_magnetic_atom": 138}]}, "structure": {"cell": {"a": 10.417, "b": 7.455, "c": 7.36, "beta": 134.71}, "sites": [["Ca", "2a", 0, 0, 0], ["Mn", "2b", 0, 0.5, 0], ["Mn", "2c", 0, 0, 0.5], ["Mn", "2d", 0, 0.5, 0.5], ["V", "4e", 0.25, 0.25, 0], ["V", "4f", 0.25, 0.25, 0.5], ["O", "4i", 0.3083, 0, 0.129], ["O", "4i", 0.3106, 0, 0.4937], ["O", "8j", 0.0026, 0.1786, 0.3067], ["O", "8j", 0.1824, 0.3032, 0.1745]], "relaxed_in": "r²SCAN+U (U = 1.7 eV on Mn and 1 eV on V)", "starting_structure": "a calculated one from the Materials Project"}, "ground_state": {"method": "r²SCAN+U", "program": "dft", "energy_above_hull_meV_per_atom": 25}, "notes_on_the_results": {"notes": ["By their coarse meshes of k-points, the list's energies can be several meV off.", "The crystal's relaxation began in space group Im-3 with 20 atoms in the primitive cell, and didn't keep that symmetry.", "The pairs that O bridges at over 140° are V–O–V at 3.68 to 3.73 Å (140 to 142°).", "This is the lowest state found from 41 collinear starts. The list's distances and energies, per Mn or V atom, are from rougher runs with fewer k-points, on the structure relaxed from parallel spins. With the two compared states relaxed and with the full k-points, the best other state lies 17.5 meV per Mn or V atom higher. The list leaves out further states, from +35 up.", "The electrons with a U may settle in several states, and this is the lowest that a search found in this cell. The orbitals with a U have less symmetry than the starting structure, and the atoms were free to follow. A run that starts from free atoms' orbitals, with high parallel spins, ends instead in another metallic state. Before DFT's relaxation, which may have begun from a structure that a learned potential had relaxed, that lies 5 meV per atom above the lowest state that a search of the orbitals finds.", "It is a half-metal, with its gap in the minority spin.", "The crystal comes out as a metal with its U, which suits insulators: a U favours moments, and an order of charges or orbitals that would open a gap can be missed."]}}